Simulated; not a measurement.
{"formula": "KBePO4", "space_group": "Pna2_1", "property": "point defect", "of": {"defect": "F on O's site", "site": ["O", "4a", 0.009, 0.5914, 0.0126]}, "method": {"name": "r²SCAN supercell at one k-point, searched from several starting structures in PBEsol, corrected for its size, and set against HSE06's band edges", "program": "VASP 6.6.1, with our DFT code for the band edges and the permittivity, and pydefect 0.10.1 for the correction"}, "notes": ["The remaining notes are on the crystal's structure and ground state.", "The gap in r²SCAN is typically 20 to 30% too narrow, by our tests."], "caution": "Some of these results are doubtful; see the notes after them.", "structure": {"cell": {"a": 8.342, "b": 8.503, "c": 4.93}, "sites": [["K", "4a", 0.0019, 0.2133, 0], ["Be", "4a", 0.1836, 0.4113, 0.5112], ["P", "4a", 0.191, 0.5813, 0.0126], ["O", "4a", 0.009, 0.5914, 0.0126], ["O", "4a", 0.241, 0.2388, 0.6096], ["O", "4a", 0.2474, 0.043, 0.2255], ["O", "4a", 0.2486, 0.4513, 0.2085]], "relaxed_in": "r²SCAN", "starting_structure": "a measured one from the Crystallography Open Database"}, "values": {"host_band_gap_eV": 7.21, "stable_charges": [1, -1], "transition_levels": [{"charges": "+1/-1", "above_valence_band_eV": 4.36, "below_conduction_band_eV": 2.85}], "formation_energy_with_fermi_level_at_valence_band_top_eV": {"+1": -2.48, "0": 2.16, "-1": 6.24}, "formation_energy_with_fermi_level_in_mid_gap_eV": 1.12, "growth_for_these_energies": {"favours_the_defect": "most", "chemical_potentials_from_elements_at_0_K_eV": {"F": -3.76, "O": -3.32}, "in_equilibrium_with": ["elemental P", "solid KBe₂P₃O₁₀ (structure by analogy)", "solid K₂BeF₄ from the Materials Project", "solid KBeF₃ from the Materials Project"]}, "capture_of_a_carrier": {"charge_before": -1, "captures": "hole", "zero_phonon_line_eV": 4.08, "relaxation_energy_eV": 1.68, "mean_phonon_energy_meV": 84, "huang_rhys_factor": 19.9, "classical_barrier_to_nonradiative_capture_eV": 0.86, "emission_peak_if_radiative_eV": 2.4, "emission_width_at_300_K_eV": 0.92}}, "ground_state": {"method": "r²SCAN", "program": "our DFT code", "energy_above_hull_meV_per_atom": 0, "magnetic_order": "none"}, "notes_on_the_results": {"notes": ["Charges from +1 to −1 were calculated, in a supercell of 56 atoms whose images lie 9.7 Å apart. There, at one mean-value k-point, away from Γ, VASP relaxed 14 defect structures with PBEsol, and then, with r²SCAN, the best at each charge that the defect held. A relaxation stops, often at its first step in the second functional, once it is predicted to gain under 4 meV more in the first or 8 meV in the second, and that gain is counted. One that runs out of steps may have up to 50 meV left. The size correction (after Kumagai and Oba) uses a static permittivity of 6.0 to 7.0 by axis. Of three sites it is on the one that is lowest at a charge of +1, by 0.12 and 0.12 eV in PBEsol. Its other charges were started only there, and on another site its levels may differ. Of the four sites that O has, only three were calculated.", "Aligned by the mean electrostatic potential, HSE06's valence-band top lies 0.86 eV below r²SCAN's, and its conduction-band bottom 0.28 eV above r²SCAN's, whose gap is 6.08 eV with the supercell's settings. Unless it is said below, a deep level stays put while those edges move, so its depth changes by that edge's shift.", "The level (+1/−1) takes more than one electron at once (negative U), and there the charge 0 lies 0.28 eV higher.", "At a charge of +1, it has 1 P at 1.60 Å, where O had 1 P at 1.52 Å and 1 Be at 1.61 Å (of which 1 Be is now 2.04 Å away). At a charge of −1, it has 1 Be at 1.49 Å, where O had 1 P at 1.52 Å and 1 Be at 1.61 Å (of which 1 P is now 2.97 Å away), and lies 0.3 Å off the site, and one P atom has moved 1.1 Å away from the defect's site.", "At a charge of −1 the defect can capture a hole from the valence-band top, which frees 4.08 eV. The atoms then move, by 2.4 amu^½ Å in mass-weighted distance, and give 1.68 eV to phonons, so the emission peaks at 2.40 eV. Of that relaxation, 0.52 eV is the correction for the cell's size, mostly for the ions' polarisation beyond it. The motion and its forces are only those within the cell. By the forces that set off that motion, the phonons' mean energy is 84 meV, and so the Huang–Rhys factor is 20. That makes the band 0.88 eV wide at half its height in the cold, and 0.92 eV at 300 K. The two states' parabolas cross 0.86 eV up, which is the classical barrier to capture without light. Any error in HSE06's gap passes into these energies. This capture is at the level (0/−1), 4.08 eV above the valence-band top and 3.13 eV below the conduction-band bottom. That isn't among the levels above, since the state at a charge of 0 misses being stable by 0.28 eV where it comes nearest. In that state, with one unpaired electron and 91% of the atoms' spin on one P and three O, it has 1 Be at 1.51 Å, where O had 1 P at 1.52 Å and 1 Be at 1.61 Å (of which 1 P is now 2.61 Å away), and one P atom has moved 0.8 Å away from the defect's site. Stiff modes rule the phonons' mean energy, so the Huang–Rhys factor is a lower bound. The hole is taken from its band's edge, though by this method it first traps itself in this crystal, by 0.92 eV, which would lower the zero-phonon line by as much. In our tests in GaN, this method's emission peaks were 0.15 to 0.9 eV too low.", "F₂ and O₂ are taken as no richer than at 1000 K and 1 bar, and all else is at 0 K. With the Fermi level less than 2.48 eV above the valence-band top, or less than 0.96 eV below the conduction-band bottom, its energy is below zero, so it would form until it had pushed the Fermi level back.", "Only the nearest neighbours are listed, so longer bonds may be left out. HSE06 often makes so wide a gap too narrow, by a few tenths of an eV or, in the widest, by over 2 eV, so levels may lie further from one edge or both than is given, and one just inside the true gap may be missed. The edges' error also passes into the formation energies of charged states, and of those with a shallow or localised carrier."], "on_the_method": {"known_error": "Twenty donors' levels were 0.15 eV from measured ones on average, but the seven deeper than 0.1 eV were 0.4 off and the worst 1.4; formation energies were 0.5 eV off for Schottky and Frenkel pairs, nearly all in halides, and a like calculation of neutral oxygen vacancies was 0.8 eV off."}}, "run_times": {"this_property": ["Our DFT code, r²SCAN single point (28 atoms, 24 k-points): 12 s on 4 vCPUs (AMD EPYC).", "Our DFT code, HSE06 single point (28 atoms, 16 k-points): 62 s on 16 vCPUs (AMD EPYC).", "Our DFT code, r²SCAN single point with band energies (28 atoms, 54 k-points, bands at 4 k-points): 21 s on 4 vCPUs (AMD EPYC).", "Our DFT code, r²SCAN DFPT Γ-point phonons, permittivity and Born charges with their ground state (28 atoms, 24 k-points, further k-points of its own for the field's response): 67 s on 16 vCPUs (AMD EPYC).", "pydefect, finite-size charge corrections, 14 runs: 2 to 3 s each on 4 vCPUs (AMD EPYC), summing to 30 s.", "Its runs, timed or not, include those on the perfect crystal, and any on an element, but not those behind its hull of competing phases."]}}